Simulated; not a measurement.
{"formula": "NbVSe4", "space_group": "P2/m", "property": "magnetic moments under pressure", "method": {"name": "r²SCAN+rVV10, from cells of slightly less and more volume with the shape and atoms relaxed, at 0 K", "program": "dft", "known_error": "In our tests of r²SCAN on three strongly magnetic metals, the net moment's fall with pressure was within 12% of the measured one in two of them, but three times too small in YFe₂, and in 29 crystals whose d ln m/d ln V was 1 or more, another meta-GGA found no magnetic order in half, and typically differed by a factor of two in the rest."}, "notes": ["Its molecules, chains or layers are only weakly bound to one another, so the modulus, and any slope per GPa, is rough.", "The remaining notes are on the crystal's structure and ground state.", "Without a U, r²SCAN+rVV10 can turn an insulating sulfide or selenide with moments into a metal, as r²SCAN did GaV₄S₈ in our tests, though most such metals had no gap in HSE06 either.", "r²SCAN+rVV10 can give a metal moments that are too large, or that the real one lacks, and can choose the wrong order."], "caution": "The crystal's structure or ground state is in some doubt; see the notes after the results.", "structure": {"cell": {"a": 6.01, "b": 3.447, "c": 6.685, "beta": 107.27}, "sites": [["Nb", "1a", 0, 0, 0], ["V", "1e", 0.5, 0.5, 0], ["Se", "2m", 0.2588, 0, 0.7534], ["Se", "2n", 0.2564, 0.5, 0.2533]], "relaxed_in": "r²SCAN+rVV10", "starting_structure": "a calculated one from the Alexandria database"}, "values": {"log_moment_slope_with_log_volume": 0.44, "hydrostatic_bulk_modulus_GPa": 32.8}, "ground_state": {"method": "r²SCAN+rVV10", "program": "dft", "energy_above_hull_meV_per_atom": 34, "magnetic_order": "antiferromagnetic"}, "notes_on_the_results": {"notes": ["With 2% less and more volume (steps of 0.02 in ln V), and the shape and atoms relaxed, in the same magnetic order, the pressure changes by +0.72 and −0.59 GPa, which is a bulk modulus of 32.8 GPa. Each 1% of volume changes a by 0.20%, b by 0.17% and c by 0.60%, and the angles too.", "The integral of the spin density's size, which is 0.36 μB per atom, changes by −0.93% when squeezed and by +0.85% when stretched, so d ln m/d ln V is 0.44.", "The remaining notes are on the crystal's structure and ground state.", "In its magnetic order, a distortion shifts atoms by up to 0.01 Å, which is averaged out in the structure that is given."]}, "run_times": {"this_property": ["r²SCAN+rVV10 relaxation in a fixed cell, 9 runs (24 atoms, 168 k-points, spin-polarised): from 55 s (1 step) to 6.2 min (3 steps) on 16 vCPUs, summing to 26 min."]}}